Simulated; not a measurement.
{"formula": "Re", "space_group": "P6_3/mmc", "property": "orbital make-up of the electronic states", "method": {"name": "r²SCAN, with Löwdin's projections of the states", "program": "our DFT code", "known_error": "In our tests on 61 crystals, our DFT code and VASP agreed within 0.05 eV on a centre and 1 point on a share nine times in ten, but another choice of orbitals often changes a share by 10 to 60% of itself, and typically moves a centre by 0.1 eV, or by 0.3 for an early metal's d and 0.7 for a metal's p."}, "notes": ["Our DFT code projects the states on free atoms' orbitals, made orthogonal by Löwdin's method, and our own script averages over energy, so counts and shares are approximate.", "A shell's centre is the mean energy of the middle 80% of its filled states, over all its element's atoms, and its marks are the means around their 10% and 90% points. Its count includes its share of the bonds, so a formally empty shell has one too.", "Energies are from the Fermi level, and states are counted down to −12 eV. A shell may have gaps between its marks, so its centre is a mean and needn't be a level. Weight in a distant band can pull a mark far out, and the centre too.", "Densities of states are of both spins, and are converged to about 5%, except beside narrow peaks and in dips. Those at the Fermi level are averaged over about 0.1 eV, so beside a steep edge they take in its tail.", "The rest of the states lies in shells that aren't named, such as most elements' outer s, or in no orbital, as between the atoms. Most metals' empty p shells aren't projected on, so their neighbours' counts and shares take in part of that weight.", "These states are calculated without spin–orbit coupling, which would split Re 5d."], "caution": "The crystal's structure or ground state is in some doubt; see the notes after the results.", "structure": {"cell": {"a": 2.758, "c": 4.462}, "sites": [["Re", "2c", "1/3", "2/3", 0.25]], "relaxed_in": "r²SCAN", "starting_structure": "a measured one from the Crystallography Open Database"}, "values": {"filled_shells": {"Re 5d": {"electrons_per_atom": 5.9, "centre_eV": -3.0, "lower_mark_eV": -5.8, "upper_mark_eV": -0.6}}, "states_at_the_fermi_level_per_eV_per_atom": 0.71, "mean_states_per_eV_per_atom_in_ranges_from_the_fermi_level": {"−1.5 to 0 eV": 1.18, "−0.3 to 0 eV": 0.85, "0 to 0.3 eV": 0.7, "0 to 1.5 eV": 0.61}, "shares_at_the_fermi_level_percent": {"Re 5d": 87, "the rest": 13}, "states_at_the_fermi_level_per_eV_per_atom_of_its_element": {"Re 5d": 0.62}}, "ground_state": {"method": "r²SCAN", "program": "our DFT code", "energy_above_hull_meV_per_atom": 0, "magnetic_order": "none"}, "notes_on_the_results": {"notes": ["Within 1.5 eV of the Fermi level the density of states, per eV and atom and averaged over about 0.1 eV, is highest (1.53) at −0.80 eV. It stays above half of that from −2.58 to −0.08 eV. Within 1.5 eV of the Fermi level it is lowest (0.53) at the upper end of that range.", "The remaining notes are on the crystal's structure and ground state.", "Learned potentials relaxed some other structures of this formula and put them higher, and DFT didn't calculate them, so one may still be lower."]}, "run_times": {"this_property": ["Our DFT code, r²SCAN single point with density of states (2 atoms, 1,800 k-points, 10,935-point k-mesh for the density of states): 5 s on 4 vCPUs (AMD EPYC)."]}}